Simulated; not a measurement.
{"formula": "Ta5Nb6Sb", "space_group": "Immm", "property": "plasma frequency and Fermi velocity", "method": {"name": "r²SCAN", "program": "The DFT code and BoltzTraP2 26.3.1", "known_error": "In our tests on 28 metals, its plasma frequencies missed the measured ones by 13% in the median and were mostly too high, most of all in the magnets Fe and FeSn, at 1.7 and 2.6 times the measured."}, "notes": ["BoltzTraP2 interpolated the bands from 1173 irreducible k-points. The sums over the Fermi surface are at 300 K, without spin–orbit coupling. The plasma frequency is Drude's, unscreened. All electrons are taken to have one mean free path λ, which isn't calculated. Correlations that make electrons heavier are left out."], "structure": {"cell": {"a": 4.671, "b": 6.665, "c": 14.062}, "sites": [["Ta", "2a", 0, 0, 0], ["Ta", "4i", 0, 0, 0.3376], ["Ta", "4j", 0.5, 0, 0.1686], ["Nb", "4h", 0, 0.2647, 0.5], ["Nb", "8l", 0, 0.2445, 0.1696], ["Sb", "2d", 0.5, 0, 0.5]], "relaxed_in": "r²SCAN", "starting_structure": "a calculated one from the Alexandria database"}, "values": {"plasma_frequency_eV": 4.19, "rms_fermi_velocity_1e5_m_per_s": 3.26, "resistivity_times_mean_free_path_1e-16_ohm_m2": 9.95, "lowest_plasma_frequency_eV": 3.37, "highest_plasma_frequency_eV": 5.04, "resistivity_times_mean_free_path_along_best_axis_1e-16_ohm_m2": 7.24, "resistivity_times_mean_free_path_along_worst_axis_1e-16_ohm_m2": 13.7}, "ground_state": {"method": "r²SCAN", "program": "dft", "energy_above_hull_meV_per_atom": 86, "magnetic_order": "none"}, "notes_on_the_results": {"notes": ["The plasma frequency is 5.04 eV along b, 4.00 along c and 3.37 along a, with a root mean square of 4.19. On their own k-mesh, these sums have 1.16 states per eV and atom at the Fermi level.", "The resistivity times λ is 7.24 × 10⁻¹⁶ Ω m² along b, 11.0 along c and 13.7 along a, with a harmonic mean of 9.95."]}, "run_times": {"this_property": ["r²SCAN single point with band energies, 7 runs (12 atoms, 192 k-points): from 15 s (bands at 65 k-points) to 51 s (bands at 320 k-points) on 16 vCPUs, summing to 3.2 min.", "BoltzTraP2, band interpolation and Boltzmann transport, 4 runs (12 atoms, 11 bands): from 4 s (65 irreducible k-points) to 11 s (1,173 irreducible k-points) on 4 vCPUs (Intel Xeon), summing to 24 s.", "Together these used 53 vCPU-minutes."]}}